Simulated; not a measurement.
{"formula": "Sc4TeSe", "space_group": "P2_1/m", "property": "surface energy and work function", "of": {"face": "(1 0 -1)", "termination": "Te, with Sc at 0.18 Å beneath it as cut"}, "method": {"name": "r²SCAN on a slab", "program": "dft", "known_error": "In our r²SCAN tests on four faces of Fe and Ni, work functions were 0.25 to 1.0 eV too low, and Fe's mean surface energy matched measurement; other magnets' are untested."}, "notes": ["The slab was started in the crystal's magnetic order, and no other was tried at the face.", "The surface stress is rough: in our test on one face of a metal, it went from 0.8 to 1.9 N/m with the mesh and the thickness.", "The moments are sizes, for each element's outermost atoms, however deep those lie. Each is within a sphere whose radius is about 0.4 of its atom's shortest bond, so a change in that bond at the face changes the value by that alone.", "The cut breaks 12.4 Sc–Te (3.02 to 3.57 Å), 8.3 Sc–Sc (3.52 Å) and 4.1 Sc–Se (2.65 Å) bonds per nm², for the two new faces together.", "The slab is bare and stoichiometric. A learned potential (PET-OMat) chose its cut and starting positions, from which r²SCAN relaxed it. A reconstruction may have been missed, and no other thickness was tried.", "The values leave out spin–orbit coupling.", "The remaining notes are on the crystal's structure and ground state.", "r²SCAN can give a metal moments that are too large, or that the real one lacks, and can choose the wrong order."], "caution": "The crystal's structure or ground state is in some doubt; see the notes after the results.", "values": {"surface_energy_J_per_m2": 0.65, "work_function_eV": 3.16, "tensile_surface_stress_averaged_over_directions_N_per_m": 1.2, "outer_atoms_move_out_from_slab_middle_A": {"Te": 0.06}, "moment_within_spheres_of_topmost_atoms_μB": {"Sc": 0.33}, "their_moment_within_spheres_in_the_crystal_μB": {"Sc": 0.1}}, "structure": {"cell": {"a": 6.313, "b": 5.828, "c": 7.597, "beta": 107.62}, "sites": [["Sc", "2e", 0.0926, 0.25, 0.3919], ["Sc", "2e", 0.127, 0.25, 0.9113], ["Sc", "4f", 0.4995, 0.4999, 0.7028], ["Te", "2e", 0.7204, 0.25, 0.0518], ["Se", "2e", 0.8034, 0.25, 0.582]], "relaxed_in": "r²SCAN", "starting_structure": "a calculated one from the Alexandria database", "slab": {"atoms": 24, "thickness_A": 11.0, "surface_cell": {"a": 5.83, "b": 8.28, "gamma": 90.0}}}, "ground_state": {"method": "r²SCAN", "program": "dft", "energy_above_hull_meV_per_atom": 103, "magnetic_order": "ferromagnetic", "kind_of_order_is_decided_in_this_method": false}, "notes_on_the_results": {"notes": ["The remaining notes are on the crystal's structure and ground state.", "The magnetic order is undecided, since the lowest states are too close to rank with confidence."]}, "run_times": {"this_property": ["The learned potential PET-OMat, first guess at the structure, which DFT may not use (12 atoms): 12 s on 4 vCPUs (AMD EPYC).", "The learned potential PET-OMat, screening and relaxations of candidate slabs, 3 runs (at most 96 atoms): from 36 s (1 face) to 4.3 min (14 faces) on 16 vCPUs, summing to 5.9 min.", "r²SCAN relaxation in a fixed cell, 3 runs (24 atoms, spin-polarised, cell with vacuum, 5 steps): from 52 s (35 k-points) to 2.4 min (42 k-points) on 16 vCPUs, summing to 4.2 min.", "r²SCAN single point, 6 runs (spin-polarised): from 53 s (12 atoms, 880 k-points) to 3.4 min (24 atoms, 80 k-points, cell with vacuum) on 16 vCPUs, summing to 10 min.", "Together these used 5.5 vCPU-hours.", "These runs were for 3 cuts of its faces together."]}}